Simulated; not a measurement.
{"formula": "K4Na2Si6O15", "space_group": "C2/c", "property": "point defect", "of": {"defect": "Ba on K's site", "site": ["K", "8f", 0.0634, 0.1257, 0.1686]}, "method": {"name": "HSE06 supercell at one k-point, with the atoms held where r²SCAN left them after a search in PBEsol, and corrected for its size", "program": "VASP 6.6.1, with our DFT code for the band gap and the permittivities, and pydefect 0.10.1 for the correction"}, "notes": ["Charges from +1 to −1 were calculated, in a supercell of 108 atoms whose images lie 10.5 Å apart. There, at one mean-value k-point, away from Γ, VASP relaxed eleven defect structures with PBEsol, and then, with r²SCAN, the best at each charge that the defect held. A relaxation stops, often at its first step in the second functional, once it is predicted to gain under 4 meV more in the first or 8 meV in the second, and that gain is counted. One that runs out of steps may have up to 50 meV left. The size correction (after Kumagai and Oba) uses a static permittivity of 5.1 to 6.9 by axis. Of two sites it is on the one that is lowest at a charge of +1, by 0.02 eV in PBEsol. Its other charges were started only there, and on another site its levels may differ.", "Only the nearest neighbours are listed, so longer bonds may be left out.", "The remaining notes are on the crystal's structure and ground state.", "The gap in r²SCAN is typically 20 to 30% too narrow, by our tests."], "caution": "Some of these results are doubtful; see the notes after them.", "structure": {"cell": {"a": 19.759, "b": 7.329, "c": 12.685, "beta": 117.91}, "sites": [["K", "8f", 0.0634, 0.1257, 0.1686], ["K", "8f", 0.2479, 0.3167, 0.1634], ["Na", "8f", 0.0813, 0.4121, 0.5904], ["Si", "8f", 0.0665, 0.2463, 0.887], ["Si", "8f", 0.1507, 0.1076, 0.5007], ["Si", "8f", 0.1746, 0.4531, 0.3856], ["O", "4e", 0, 0.7249, 0.25], ["O", "8f", 0.0422, 0.3157, 0.9815], ["O", "8f", 0.0867, 0.0254, 0.8961], ["O", "8f", 0.1321, 0.3089, 0.435], ["O", "8f", 0.1441, 0.1144, 0.6194], ["O", "8f", 0.1457, 0.3434, 0.9021], ["O", "8f", 0.1596, 0.4164, 0.2545], ["O", "8f", 0.234, 0.04, 0.5144]], "relaxed_in": "r²SCAN", "starting_structure": "a measured one from the Crystallography Open Database"}, "values": {"host_band_gap_eV": 5.99, "stable_charges": [1, 0], "further_charges_may_be_stable": true, "transition_levels": [{"charges": "+1/0", "above_valence_band_eV": 5.78, "below_conduction_band_eV": 0.21, "kind": "shallow donor"}]}, "ground_state": {"method": "r²SCAN", "program": "our DFT code", "energy_above_hull_meV_per_atom": 4, "magnetic_order": "none"}, "notes_on_the_results": {"notes": ["VASP then ran HSE06 on two of the defect's structures and on the perfect cell, with the atoms held. Those are the states that were stable in r²SCAN or might become so, and the hybrid hasn't tested any other charge. The valence-band top is the perfect cell's highest level, moved by r²SCAN's step from its k-point to the true top, and the gap of 6.0 eV is HSE06's by our DFT code.", "As the Fermi level rises through the gap, the defect's charge goes from +1 to 0. (+1/0) is shallow: no deeper state of its electron was found, and a hydrogen-like model with a calculated band mass of 0.51 free-electron masses binds it by roughly 0.21 eV. No negative state was found to be stable in the gap.", "Counting from the valence-band top, the study from r²SCAN's energies, in the same gap, has (+1/0) shallow, about 0.21 eV from the conduction-band bottom by a hydrogen-like model.", "At a charge of +1, it has 5 O at 2.56 to 2.88 Å, where K had 5 O at 2.61 to 2.92 Å.", "In HSE06 some of the charge is in a band at a charge of 0, so that state is left out.", "At a charge of −1 the extra electrons spread widely from each of the search's usual starting structures that settled in PBEsol, whose conduction band lies too low. So four distorted starting structures were relaxed again at a k-point where that band lies 0.53 eV higher. None gave a settled structure with those electrons localised in the gap. A DX centre isn't ruled out.", "These further numbers aren't settled. A state at a charge of 0 isn't counted, since some of the charge is in a band. If it is counted, then by HSE06's own states, at +1 and 0, (+1/0) lies 0.09 eV below the conduction-band bottom. The energy of so spread an electron depends on the cell. At its one k-point, the perfect crystal's lowest empty level lies 0.33 eV above the conduction-band bottom, and the electron gains up to 0.08 eV by exchange with itself.", "A shallow level's depth isn't the hybrid's own, since the model takes its mass and permittivity from the study in r²SCAN. HSE06 often makes so wide a gap too narrow, by a few tenths of an eV or, in the widest, by over 2 eV, so levels may lie further from one edge or both than is given, and one just inside the true gap may be missed."], "on_the_method": {"known_error": "Twenty donors' levels were 0.13 eV from measured ones on average, but the eight deeper than 0.1 eV were 0.3 off and the worst 1.2."}}, "run_times": {"this_property": ["Our DFT code, r²SCAN single point (54 atoms, 16 k-points): 23 s on 4 vCPUs (AMD EPYC).", "Our DFT code, HSE06 single point with band energies (54 atoms, 12 k-points, bands at 2 k-points): 6.3 min on 32 vCPUs (Intel Xeon).", "Our DFT code, r²SCAN single point with band energies (54 atoms, 30 k-points, bands at 4 k-points): 27 s on 4 vCPUs (Intel Xeon 6975P-C).", "Our DFT code, r²SCAN DFPT Γ-point phonons, permittivity and Born charges with their ground state (54 atoms, 16 k-points, further k-points of its own for the field's response): 2.1 min on 16 vCPUs (AMD EPYC).", "pydefect, finite-size charge corrections, 12 runs: 2 to 4 s each on 4 vCPUs (AMD EPYC), summing to 31 s.", "Its runs, timed or not, include those on the perfect crystal, and the semilocal search for the defect's structures."]}}